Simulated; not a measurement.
{"formula": "Cs2GeTe3O12", "space_group": "R-3m", "property": "band gap", "method": {"name": "HSE06, without phonons or spin–orbit coupling, but for the values that name the coupling", "program": "dft", "known_error": "In our tests on 31 oxides and halides of Zn, Cd, Ga, In, Ge, Sn or Sb, HSE06's gap was nearly always narrower than the measured one, by 0.55 eV on average."}, "notes": ["HSE06's band edges were sought on its k-mesh, at points where the ground state's bands lie at or near their edges, and where its own levels pointed to a narrower gap. So a place that symmetry doesn't fix is usually taken from those bands, and is only rough.", "The change that spin–orbit coupling makes to the gap is from HSE06 made self-consistent with it.", "Coordinates of k are in the reciprocal axes of the conventional cell."], "structure": {"cell": {"a": 7.2, "c": 17.03}, "sites": [["Cs", "6c", 0, 0, 0.3713], ["Ge", "3a", 0, 0, 0], ["Te", "9d", 0.5, 0, 0.5], ["O", "18h", 0.1275, 0.8725, 0.9398], ["O", "18h", 0.1301, 0.8699, 0.1938]], "relaxed_in": "r²SCAN", "starting_structure": "a calculated one from the Materials Project"}, "values": {"band_gap_eV": 2.36, "gap_type": "indirect", "valence_top_at": "near k = (0.29, 0, 1.38)", "conduction_bottom_at": "Γ", "least_direct_gap_eV": 2.65, "least_direct_gap_at": "Γ", "band_gap_with_spin_orbit_eV": 2.37, "least_direct_gap_with_spin_orbit_eV": 2.66}, "ground_state": {"method": "r²SCAN", "program": "dft", "energy_above_hull_meV_per_atom": 0, "band_gap_eV": 1.34, "band_gap_with_spin_orbit_eV": 1.35, "magnetic_order": "none"}, "run_times": {"this_property": ["HSE06 single point with band energies, 2 runs (18 atoms, bands at 1 k-point): 9 s (16 k-points) and 29 s (4×4×4 k-mesh) on 16 vCPUs (AMD EPYC).", "HSE06+SOC single point with band energies (18 atoms, 16 k-points, bands at 1 k-point): 53 s on 16 vCPUs (AMD EPYC).", "Together these used 24 vCPU-minutes."]}}